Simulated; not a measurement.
{"formula": "TaNbMnFe", "space_group": "F-43m", "property": "optical response and colour of a metal", "method": {"name": "r²SCAN", "program": "dft", "known_error": "In our tests on 21 metals, its reflectance near 633 nm missed the measured one by 4 percentage points in the median, but by 19 to 28 in copper, TiN and AuAl₂, and in an earlier test by 38 in VN."}, "notes": ["The spectrum is that of independent particles, without local fields or spin–orbit coupling. The free electrons' damping isn't calculated, but taken as 0.1 eV. The transitions between bands are smeared by 0.1 eV, and their lifetimes, which would smooth peaks and dips, are left out.", "A reflectance is a flat surface's at normal incidence, and the colour is that of its mirror reflection in daylight. They and ε are means over polarisations. The film is free-standing and has that mean ε, and the sunlight is AM1.5G. The sphere is far smaller than the wavelength, and a value for a range is a mean over photon energy.", "These are the figures of the magnetic order that is given, and can change much with that order. The plasma energy and colour can be far off if the moments are false. Its magnetic order, with its orbitals, has less symmetry than the structure, and so adds to any difference between polarisations. Domains, or warmth, would average that part out.", "The lowest plasmon is taken as the first energy at which ε₁ rises through zero with an ε₂ under 2, or under 5 if that zero is sharp. The strongest peak of energy loss can lie far higher. Over 8 eV ε₁ often grazes zero, so the plasmon can be many eV wide, and another zero could have counted. Its energy hasn't been tested against measurement.", "The remaining notes are on the crystal's structure and ground state.", "r²SCAN puts the magnetic metals Cr, Fe and Co too low in energy beside many of their compounds, so one that has been made can seem unstable, most of all where that element is among its competing phases.", "r²SCAN can give a metal moments that are too large, or that the real one lacks, and can choose the wrong order."], "structure": {"cell": {"a": 6.113}, "sites": [["Ta", "4a", 0, 0, 0], ["Nb", "4b", 0.5, 0.5, 0.5], ["Mn", "4c", 0.25, 0.25, 0.25], ["Fe", "4d", 0.75, 0.75, 0.75]], "relaxed_in": "r²SCAN", "starting_structure": "a calculated one from the Alexandria database"}, "values": {"unscreened_plasma_energy_of_free_electrons_eV": 4.05, "lowest_plasmon_eV": 21.69, "interband_onset_eV": null, "reflectance_percent": {"450 nm": 58, "550 nm": 61, "633 nm": 59, "650 nm": 59}, "permittivity_at_633_nm": {"ε1": 8.5, "ε2": 34}, "interband_ε2": {"0.5 eV": 67, "0.75 eV": 46, "1 eV": 36, "1.25 eV": 30, "1.5 eV": 32, "2 eV": 34, "3 eV": 23, "5 eV": 17}, "colour_CIELAB": {"L*": 82, "a*": -2, "b*": 1, "C*": 2}, "sunlight_absorbed_by_an_opaque_piece_percent": 40, "daylight_through_a_10_nm_film_percent": 12, "width_of_hyperbolic_range_eV": null, "absorption_of_a_small_sphere_in_water_um2_per_um3": {"400 to 700 nm": 8.8, "700 to 1350 nm": 3.5}, "mean_interband_ε2_from_800_to_2500_nm": 40}, "ground_state": {"method": "r²SCAN", "program": "dft", "energy_above_hull_meV_per_atom": 87, "magnetic_order": "antiferromagnetic"}, "notes_on_the_results": {"notes": ["The free electrons' plasma energy is 4.05 eV (4.1 at 18° from b, 4.1 at 18° from a and 3.9 along c). The mean ε₁ first rises through zero at 0.88 eV, but with an ε₂ of 40 that is too damped to count as a plasmon. The lowest zero that is sharp, or has little loss, is the plasmon at 21.69 eV.", "The mean ε₂ of the transitions between bands is already over 1 at 0.3 eV, the lowest energy that is looked at, so no onset is given. A clear window, in which it stays under 1 just above the plasmon, is looked for only where the plasmon lies under 5 eV.", "The absorption of a small sphere of it in water has no strong, clear peak between 0.5 and 5 eV, but rises to 31 μm² per μm³ by 5 eV. The sphere's plasmon needs ε₁ near −3.5 and a small ε₂.", "From 2.35 eV to 2.58 eV, ε₁ is negative for one polarisation and positive for another, and that is the widest of several such stretches. But to count as hyperbolic it has to be larger in size than ε₂ in both, and no such range is 0.05 eV wide. Within that stretch it comes nearest at 2.42 eV, where ε is −1.3 + 30i along a and 1.4 + 33i along c.", "The order of its spins splits polarisations that the structure makes alike, so its contrast between polarisations and any hyperbolic range may owe something to that order, and aren't given as values."]}, "run_times": {"this_property": ["r²SCAN single point with independent-particle optics (8 atoms, 2,048 k-points, 135 bands, k·p interpolation between the k-points, spin-polarised): 83 s on 16 vCPUs (AMD EPYC)."]}}